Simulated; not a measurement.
{"formula": "Rh(NH3)3Cl3", "space_group": "P2_1/m", "property": "orbital make-up of the electronic states", "method": {"name": "r²SCAN+rVV10, with Löwdin's projections of the states", "program": "our DFT code", "known_error": "In our tests on 61 crystals, our DFT code and VASP agreed within 0.05 eV on a centre and 1 point on a share nine times in ten, but another choice of orbitals often changes a share by 10 to 60% of itself, and typically moves a centre by 0.1 eV, or by 0.3 for an early metal's d and 0.7 for a metal's p."}, "notes": ["Our DFT code projects the states on free atoms' orbitals, made orthogonal by Löwdin's method, and our own script averages over energy, so counts and shares are approximate.", "A shell's centre is the mean energy of the middle 80% of its filled states, over all its element's atoms, and its marks are the means around their 10% and 90% points. Its count includes its share of the bonds, so a formally empty shell has one too.", "What a shell has below the lowest energy that is counted, as in the 2s bands of N, O and F, is left out, so its count can be short.", "Energies are from the valence-band top, and states are counted down to −12 eV. A shell may have gaps between its marks, so its centre is a mean and needn't be a level. Weight in a distant band can pull a mark far out, and the centre too.", "The shares of the highest filled and the lowest empty state are means over any states that are degenerate with them. Those within 0.3 eV can differ, since a flatter band nearby can outweigh that state.", "The rest of the states lies in shells that aren't named, such as most elements' outer s, or in no orbital, as between the atoms. Most metals' empty p shells aren't projected on, so their neighbours' counts and shares take in part of that weight.", "The remaining notes are on the crystal's structure and ground state.", "In a crystal of molecules, the gap in r²SCAN+rVV10 was typically 35 to 45% narrower than by G₀W₀ in our tests."], "structure": {"cell": {"a": 5.397, "b": 9.775, "c": 6.46, "beta": 94.13}, "sites": [["Rh", "2e", 0.0099, 0.25, 0.2855], ["N", "2e", 0.1949, 0.25, 0.0195], ["N", "4f", 0.245, 0.0995, 0.4043], ["H", "2e", 0.066, 0.25, 0.8953], ["H", "4f", 0.2155, 0.0111, 0.3217], ["H", "4f", 0.2188, 0.0765, 0.5557], ["H", "4f", 0.305, 0.1658, 0.009], ["H", "4f", 0.4279, 0.1245, 0.396], ["Cl", "2e", 0.7979, 0.25, 0.5971], ["Cl", "4f", 0.2549, 0.5764, 0.8596]], "relaxed_in": "r²SCAN+rVV10", "starting_structure": "a measured one from the Crystallography Open Database"}, "values": {"filled_shells": {"Rh 4d": {"electrons_per_atom": 7.6, "centre_eV": -1.72, "lower_mark_eV": -5.1, "upper_mark_eV": -0.1}, "N 2p": {"electrons_per_atom": 4.2, "centre_eV": -6.42, "lower_mark_eV": -7.9, "upper_mark_eV": -3.3}, "H 1s": {"electrons_per_atom": 0.4, "centre_eV": -7.28, "lower_mark_eV": -7.9, "upper_mark_eV": -4.5}, "Cl 3p": {"electrons_per_atom": 5.5, "centre_eV": -2.11, "lower_mark_eV": -3.5, "upper_mark_eV": -0.7}}, "shares_within_0.3_eV_of_the_valence_band_top_percent": {"Rh 4d": 63, "Cl 3p": 33, "N 2p": 2, "H 1s": 2, "the rest": 1}, "shares_within_0.3_eV_of_the_conduction_band_bottom_percent": {"Rh 4d": 53, "N 2p": 18, "Cl 3p": 17, "H 1s": 1, "the rest": 11}, "shares_of_the_highest_filled_state_percent": {"Rh 4d": 61, "Cl 3p": 34, "N 2p": 3, "H 1s": 1, "the rest": 1}, "shares_of_the_lowest_empty_state_percent": {"Rh 4d": 53, "N 2p": 17, "Cl 3p": 15, "H 1s": 2, "the rest": 12}}, "ground_state": {"method": "r²SCAN+rVV10", "program": "our DFT code", "energy_above_hull_meV_per_atom": 0, "magnetic_order": "none"}, "notes_on_the_results": {"notes": ["The remaining notes are on the crystal's structure and ground state.", "Its volume ends 5% smaller than in the measured structure from which it began. The calculation leaves out thermal and zero-point expansion."]}, "run_times": {"this_property": ["Our DFT code, r²SCAN+rVV10 single point with density of states (32 atoms, 60 k-points, 594-point k-mesh for the density of states): 48 s on 16 vCPUs (Intel Xeon)."]}}